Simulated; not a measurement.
{"formula": "V2Se3", "space_group": "P-1", "property": "Bader charges", "method": {"name": "r²SCAN, with Bader's analysis of the density", "program": "our DFT code", "known_error": "In our tests on over 100 crystals, our DFT code's and VASP's mean charges of an element differed by 0.01 e in the median, and by about 0.3 e at most, in perchlorates, where our DFT code's match a calculation with all the electrons."}, "notes": ["A Bader charge is not an oxidation state: in a salt it's usually smaller, and in an alloy it also counts how the atoms share the space.", "Our own script averages the atoms' charges, and gives any maximum of the density on a bond between two like atoms of a non-metal or metalloid to those atoms.", "Electrons between the atoms, as in an electride, count as an atom's unless the density has a maximum there.", "The remaining notes are on the crystal's structure and ground state.", "Without a U, r²SCAN can turn an insulating sulfide or selenide with moments into a metal, as r²SCAN did GaV₄S₈ in our tests, though most such metals had no gap in HSE06 either.", "r²SCAN can give a metal moments that are too large, or that the real one lacks, and can choose the wrong order.", "r²SCAN's large moments on V made several metals' volumes over 5% too large in our tests."], "structure": {"cell": {"a": 6.283, "b": 6.447, "c": 6.931, "alpha": 63.54, "beta": 62.33, "gamma": 58.34}, "sites": [["V", "1a", 0, 0, 0], ["V", "1h", 0.5, 0.5, 0.5], ["V", "2i", 0.1407, 0.2038, 0.4803], ["Se", "2i", 0.086, 0.4035, 0.7623], ["Se", "2i", 0.2465, 0.9119, 0.2572], ["Se", "2i", 0.4112, 0.7722, 0.7275]], "relaxed_in": "r²SCAN", "starting_structure": "a calculated one from the Alexandria database"}, "values": {"mean_charges_e": {"V": 1.37, "Se": -0.91}, "mean_basin_volumes_Å3": {"V": 10.6, "Se": 26.9}}, "ground_state": {"method": "r²SCAN", "program": "our DFT code", "energy_above_hull_meV_per_atom": 22, "magnetic_order": "ferromagnetic"}, "notes_on_the_results": {"notes": ["The remaining notes are on the crystal's structure and ground state.", "Another structure of this formula, one built by analogy in space group P-1 too but with its atoms arranged differently, lies 18 meV per atom below the crystal."]}, "run_times": {"this_property": ["Our DFT code, r²SCAN single point with Bader charges (10 atoms, 448 k-points, spin-polarised): 75 s on 16 vCPUs (AMD EPYC)."]}}